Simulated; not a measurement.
{"fragment": "CH3N(CH3)CH2CHCH2", "formula": "C5H11N", "face": "Ni₂Al₃(10-11)", "about": "Part of a network of reactions for the thermal atomic layer deposition of Ni2Al3 on itself. The slab was cut from the crystal at rev-vdW-DF2's lattice (a = 4.023, c = 4.895 Å), and is 8.5 Å thick, with its lowest 56% of atoms held and Al outermost. In rev-vdW-DF2 it had the lowest surface energy of 27 endings of 9 low-index faces that aren't polar, each in its smallest cell, at chemical potentials midway between those of the film's equilibria with its two neighbouring solids. In rev-vdW-DF2's tests of this slab with Cl, CO and an adatom, a finer k-mesh than the energies' moved an energy of adsorption by up to 0.01 eV (0.9%), a wider cell (where the site was the same) by 0.01 eV (0.9%), and more held layers by 0.04 eV (2.9%), where the percentages are of those energies' mean size.", "method": "Plane-wave PAW DFT. rev-vdW-DF2 made the structures and vibrations, from starts that learned potentials proposed, and r²SCAN+rVV10, optB88-vdW and RPBE are single points on those structures. optB88-vdW is close kin to rev-vdW-DF2, so their agreement shows little, and RPBE has no dispersion, so it binds large fragments too weakly. A star marks what is adsorbed. Each fragment is alone in its cell on a clean face, where a film that grows is crowded and rough. Energies are electronic, with no zero-point energy unless they say so. The slab is Al60Ni30, with its lowest 50 atoms held, in a cell of 1.21 nm² by 25 Å, with a dipole correction. Its k-mesh is 2×2 shifted for structures and 3×3 for energies, which are extrapolated from a Gaussian smearing of 0.2 eV. Each energy had a search for lower electronic states. rev-vdW-DF2's also tested for a magnet, and the other methods have spin only where it found one. Free molecules and solids were relaxed in rev-vdW-DF2 too, in cells and meshes of their own, and each method has one cutoff for them and the slab. Atoms count as bonded within 1.22 times the sum of their covalent radii plus 0.1 Å, and hollows of different stacking aren't told apart. Wavenumbers are with the slab held still, so by the reduced mass the stretch of a bond to one of its atoms is too low, by up to about half where that atom is much the lighter.", "search": "The learned potential PET-MAD relaxed 112 starts, which were made by docking it at random sites. It then tried 96 changes to the lowest. Another learned potential relaxed 144 more starts. DFT relaxed 3 of the proposed structures.", "known_errors": ["Against 9 binding energies of H, O and small molecules on Ru, Rh and Ir, derived from measurements, the mean absolute error was 0.33 eV (29% of the mean size) in rev-vdW-DF2, 0.49 (43%) in r²SCAN+rVV10, 0.33 (29%) in optB88-vdW and 0.29 (25%) in RPBE. In rev-vdW-DF2, all of them were too strong. RPBE's error is mostly that of NH₃ and two alkanes, which it binds too weakly or not at all. In rev-vdW-DF2, 7 differences between them of over 0.2 eV (0.61 on average) were 25% off, and 100% had the right sign. So rev-vdW-DF2 missed our pass mark (0.2 eV and 25%, with differences under 50% off and 85% right in sign). Trends between faces are barely tested. No measured case had a halogen, a precursor or a large ligand, or was on Mo or a compound.", "A random 75 early fragments were searched again, about three times as hard and from another seed. In rev-vdW-DF2 that found a state over 0.1 eV lower (3% of a mean formation energy) in 6 of them, by at most 0.8 eV. The larger ones among them had had about 50 to 65 starts on PET-MAD, where later ones have 112."], "adsorption_energy_eV": {"reaction": "CH3N(CH3)CH2CHCH2(g) → CH3N(CH3)CH2CHCH2*", "rev-vdW-DF2": -2.63, "r²SCAN+rVV10": -2.83, "optB88-vdW": -2.7, "RPBE": -1.37, "range": "1.46 eV, 61% of their mean size (0.20 eV without RPBE)", "signs": "agree"}, "formation_energy_eV": {"reaction": "5 CH4(g) + NH3(g) → CH3N(CH3)CH2CHCH2* + 6 H2(g)", "rev-vdW-DF2": 2.71, "r²SCAN+rVV10": 3.18, "optB88-vdW": 2.6, "RPBE": 4.8, "range": "2.20 eV, 66% of their mean size (0.58 eV without RPBE)", "signs": "agree"}, "desorption": {"about": "Whole, by detailed balance with an ideal gas, assuming that every collision sticks with no barrier, on 15 sites a nm². It may react sooner. The adsorbate's atoms vibrate harmonically on a rigid slab, with imaginary modes and those under 50 cm⁻¹ raised to that, which understates the entropy of what is loosely bound.", "°C": [200, 300, 400], "rev-vdW-DF2_zero_point_change_on_adsorbing_eV": 0.05, "free_energy_of_adsorption_at_10_Pa_eV": {"rev-vdW-DF2": [-1.07, -0.75, -0.44], "r²SCAN+rVV10": [-1.27, -0.95, -0.64], "optB88-vdW": [-1.14, -0.82, -0.51], "RPBE": [0.19, 0.51, 0.82]}, "log10_rate_constant_per_s": {"rev-vdW-DF2": [-7.5, -2.7, 0.6], "r²SCAN+rVV10": [-9.6, -4.5, -0.9], "optB88-vdW": [-8.2, -3.3, 0.1], "RPBE": [5.9, 8.4, 10.0], "range": [15.5, 12.9, 10.9], "range_without_RPBE": [2.1, 1.8, 1.5]}}, "in_rev-vdW-DF2": {"bonded": "C to 1 Al (×2); N to 1 Al", "bonds_to_the_slab_Å": {"C1–Al(s)": [2.04], "C4–Al(s)": [2.07], "N9–Al(s)": [2.15]}, "own_bonds_Å": {"C1–C4": 1.55, "C4–C6": 1.52, "C6–N9": 1.5, "N9–C10": 1.49, "N9–C14": 1.48}, "bader_charge_e": -1.51, "bader_charges_e": {"C1": -0.61, "C4": -0.56, "C6": 0.27, "N9": -1.12, "C10": 0.28, "C14": 0.28}, "work_function_eV": {"clean": 3.87, "with_it": 3.3}, "largest_move_of_a_slab_atom_Å": 0.44, "wavenumbers_cm-1": "88 107 143 187 215 228 274 286 325 360 412 445 478 505 511 622 823 882 913 939 973 993 1008 1072 1085 1102 1154 1159 1211 1237 1280 1336 1376 1383 1402 1419 1421 1432 1444 1447 2850 2873 2884 2897 2908 2917 2931 2974 2988 3024 3035", "poses_and_their_eV_above_it_on_the_structures_mesh": [["C to 1 Al (×2); N to 1 Al", 0.0], ["C to 1 Al (×2); N to 1 Al", 0.13], ["C to 1 Al (×2); N to 1 Al", 0.31]], "structure_Å": "C1 0.00 0.00 2.14; H2 0.54 0.53 2.94; H3 0.23 -1.07 2.27; C4 -1.53 0.25 2.20; H5 -2.02 -0.45 2.90; C6 -1.70 1.67 2.72; H7 -0.86 2.29 2.35; H8 -1.65 1.70 3.83; N9 -2.94 2.41 2.31; C10 -2.93 3.73 2.99; H11 -2.92 3.58 4.08; H12 -2.04 4.30 2.68; H13 -3.83 4.30 2.71; C14 -4.14 1.67 2.78; H15 -5.05 2.22 2.48; H16 -4.16 0.67 2.35; H17 -4.12 1.60 3.88; Al(s) 0.60 0.49 0.25; Al(s) -2.18 -0.20 0.28; Al(s) -2.84 2.63 0.17"}, "run_times": ["a search for a fragment's poses with the learned potential PET-MAD (107 atoms): 760 s on 16 vCPUs (AMD EPYC).", "relaxations with a learned potential, and not DFT (107 atoms): 17 s on one shared H100.", "rev-vdW-DF2 relaxation of a slab, 4 runs (90 to 107 atoms): 31 to 157 s each on 16 vCPUs (AMD EPYC, Intel Xeon).", "rev-vdW-DF2 single point on a slab, with a search for lower electronic states, 3 runs (90 to 107 atoms): 43 to 650 s each on 16 vCPUs (Intel Xeon).", "r²SCAN+rVV10 single point on a slab, with a search for lower electronic states, 2 runs (90 to 107 atoms): 135 to 420 s each on 16 vCPUs (AMD EPYC, Intel Xeon).", "optB88-vdW single point on a slab, with a search for lower electronic states, 2 runs (90 to 107 atoms): 32 to 67 s each on 16 vCPUs (AMD EPYC).", "RPBE single point on a slab, with a search for lower electronic states, 2 runs (90 to 107 atoms): 42 to 45 s each on 16 vCPUs (AMD EPYC).", "rev-vdW-DF2 force constants of an adsorbate by finite differences in the DFT code, 3 runs (107 atoms): 450 to 681 s each on 16 vCPUs (AMD EPYC, Intel Xeon)."]}